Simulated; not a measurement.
{"formula": "C15H18NOP", "space_group": "P2_1", "property": "band gap", "method": {"name": "HSE06, without phonons or spin–orbit coupling, but for the values that name the coupling", "program": "dft", "known_error": "In our tests on crystals of molecules or rare-gas atoms, HSE06's gap was 2 to 4.6 eV narrower than our G₀W₀'s and 3.8 narrower than one measured band gap, though 0.3 above one edge of absorption."}, "notes": ["HSE06's band edges were sought on its k-mesh, at points where the ground state's bands lie at or near their edges, and where its own levels pointed to a narrower gap. So a place that symmetry doesn't fix is usually taken from those bands, and is only rough.", "Coordinates of k are in the reciprocal axes of the conventional cell."], "values": {"band_gap_eV": 4.06, "gap_type": "indirect", "valence_top_at": "zone-boundary point k = (0.5, 0, −0.5)", "conduction_bottom_at": "Γ", "least_direct_gap_eV": 4.13, "least_direct_gap_at": "near k = (0.25, 0, −0.25)", "band_gap_with_spin_orbit_eV": 4.06}, "structure": {"cell": {"a": 7.883, "b": 7.528, "c": 11.74, "beta": 106.86}, "sites": [["C", "2a", 0.0335, 0, 0.3084], ["C", "2a", 0.1073, 0.5695, 0.6383], ["C", "2a", 0.1053, 0.5196, 0.5237], ["C", "2a", 0.1527, 0.3621, 0.8793], ["C", "2a", 0.1919, 0.1257, 0.3404], ["C", "2a", 0.2109, 0.3601, 0.0059], ["C", "2a", 0.2212, 0.5944, 0.4673], ["C", "2a", 0.2319, 0.6944, 0.6982], ["C", "2a", 0.2272, 0.2384, 0.8175], ["C", "2a", 0.3416, 0.7231, 0.5272], ["C", "2a", 0.3357, 0.234, 0.0641], ["C", "2a", 0.3479, 0.77, 0.6433], ["C", "2a", 0.3531, 0.1171, 0.879], ["C", "2a", 0.408, 0.1118, 0.0027], ["C", "2a", 0.467, 0.7601, 0.3671], ["H", "2a", 0.0223, 0.0651, 0.131], ["H", "2a", 0.0106, 0.4203, 0.4764], ["H", "2a", 0.0521, 0.0021, 0.9558], ["H", "2a", 0.0766, 0.8698, 0.3482], ["H", "2a", 0.1483, 0.6767, 0.0381], ["H", "2a", 0.1524, 0.2566, 0.301], ["H", "2a", 0.1856, 0.2376, 0.7211], ["H", "2a", 0.217, 0.5523, 0.3783], ["H", "2a", 0.2381, 0.7329, 0.7885], ["H", "2a", 0.2409, 0.1421, 0.4365], ["H", "2a", 0.3, 0.0758, 0.3087], ["H", "2a", 0.3392, 0.7723, 0.299], ["H", "2a", 0.3771, 0.2324, 0.1606], ["H", "2a", 0.4087, 0.0239, 0.8292], ["H", "2a", 0.4461, 0.8667, 0.6886], ["H", "2a", 0.4371, 0.3494, 0.6533], ["H", "2a", 0.5047, 0.0152, 0.0501], ["H", "2a", 0.4872, 0.1227, 0.6307], ["P", "2a", 0.134, 0.5157, 0.0989], ["O", "2a", 0.4561, 0.8121, 0.4811], ["N", "2a", 0.0273, 0.4807, 0.82]], "relaxed_in": "r²SCAN+rVV10", "starting_structure": "a measured one from the Crystallography Open Database"}, "ground_state": {"method": "r²SCAN+rVV10", "program": "dft", "energy_above_hull_meV_per_atom": 197, "band_gap_eV": 3.32, "magnetic_order": "none"}, "notes_on_the_results": {"notes": ["Spin–orbit coupling doesn't change the gap in r²SCAN on this structure, and so is taken not to change HSE06's."]}, "run_times": {"this_property": ["HSE06 single point with band energies (72 atoms, 12 k-points, bands at 7 k-points): 34 s on 32 vCPUs (AMD EPYC).", "r²SCAN single point, 2 runs (72 atoms): 6 s (18 k-points) and 22 s (60 k-points) on 16 vCPUs (AMD EPYC).", "r²SCAN single point with band energies, 3 runs (72 atoms, 18 k-points): from 22 s (bands at 22 k-points) to 44 s (bands at 69 k-points) on 16 vCPUs (AMD EPYC), summing to 90 s.", "r²SCAN+SOC single point with band energies (72 atoms, 18 k-points, with a search for the band edges over many further k-points): 2.1 min on 16 vCPUs (AMD EPYC).", "Together these used 83 vCPU-minutes.", "Of these, the runs added for a study of the band edges with spin–orbit coupling (methods run: r²SCAN, r²SCAN+SOC) used 65 vCPU-minutes.", "A calculation may also rest on runs that weren't added for it."]}}